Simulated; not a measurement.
{"formula": "Ba6PdAg2Au", "space_group": "P2_1/c", "property": "electric field gradients and quadrupole couplings", "method": {"name": "r²SCAN", "program": "our DFT code", "known_error": "These runs use's own PAW data, which differ from the ground state's."}, "notes": ["The gradients are for atoms at rest. Vzz is the tensor's principal value of largest size. A coupling is the size of eQVzz/h, for the isotope's tabulated quadrupole moment Q (Stone, IAEA, INDC(NDS)-0833, 2021). A site's number counts its element's sites in the structure's order.", "Spin–orbit coupling is left out, which can move the gradients at and beside Au. In our tests it moved some heavy elements' by next to nothing, and Bi's in Bi₂Se₃ by over half.", "At Ba1, Ba2, Ba3, Pd and Ag, a coarser mesh of k-points may change the gradient by up to a quarter, or by 0.04 × 10²¹ V/m² where it is small."], "caution": "Some of these results are doubtful; see the notes after them.", "values": {"sites": {"Ba1": {"Vzz_1e21_V_per_m2": 3.94, "asymmetry": 0.77, "isotope": "137Ba", "quadrupole_coupling_size_MHz": 22.5, "highest_NQR_line_MHz": 12.3}, "Ba2": {"Vzz_1e21_V_per_m2": -5.43, "asymmetry": 0.67, "isotope": "137Ba", "quadrupole_coupling_size_MHz": 31.0, "highest_NQR_line_MHz": 16.6}, "Ba3": {"Vzz_1e21_V_per_m2": -5.38, "asymmetry": 0.46, "isotope": "137Ba", "quadrupole_coupling_size_MHz": 30.7, "highest_NQR_line_MHz": 15.9}, "Pd": {"Vzz_1e21_V_per_m2": -1.69, "asymmetry": 0.78, "isotope": "105Pd", "quadrupole_coupling_size_MHz": 27.0, "highest_NQR_line_MHz": 7.4}, "Ag": {"Vzz_1e21_V_per_m2": -3.36, "asymmetry": 0.92}, "Au": {"Vzz_1e21_V_per_m2": 6.95, "asymmetry": 0.41, "Vzz_axis": "towards a neighbouring Ba", "isotope": "197Au", "quadrupole_coupling_size_MHz": 92.0, "highest_NQR_line_MHz": 47.2}}}, "structure": {"cell": {"a": 8.035, "b": 8.835, "c": 14.289, "beta": 123.45}, "sites": [["Ba", "4e", 0.1007, 0.0424, 0.2456], ["Ba", "4e", 0.2393, 0.6861, 0.0694], ["Ba", "4e", 0.387, 0.1764, 0.0678], ["Pd", "2a", 0, 0, 0], ["Ag", "4e", 0.3035, 0.1095, 0.7538], ["Au", "2d", 0.5, 0, 0.5]], "relaxed_in": "r²SCAN", "starting_structure": "a calculated one from the Alexandria database"}, "ground_state": {"method": "r²SCAN", "program": "our DFT code", "energy_above_hull_meV_per_atom": 28, "magnetic_order": "none"}, "notes_on_the_results": {"notes": ["By Löwdin's projections in our DFT code, Au's d orbitals hold 9.70 electrons, and dxy + dx²−y² − (dxz + dyz)/2 − dz² is +0.01, with z along the axis of Vzz. These counts move charge from anions to cations, so they compare only between sites with like neighbours, and to about 0.03 electron. A positive imbalance makes Vzz more positive, but uneven p orbitals, which aren't counted, often outweigh it.", "The gradient at Pd is what is left of large parts that cancel. In our repeats of gradients over 0.3 × 10²¹ V/m² that passed our other checks, our DFT code's and VASP's sizes differed by over a quarter at 3 of 36 sites of Pd.", "The gradient at Au is less sure than the known error says. Those of linear gold(I) were 11 to 38% too small, and those of square-planar gold(III) up to 1.9 mm/s off, most of all where the measured one is near zero.", "Where the asymmetry is near 1, Vzz's sign and axis say little."]}, "run_times": {"this_property": ["Our DFT code, r²SCAN single point with electric field gradients (20 atoms, 252 k-points): 66 s on 16 vCPUs (Intel Xeon).", "Our DFT code, r²SCAN single point with electric field gradients on a coarser k-mesh as a check (20 atoms, 120 k-points): 1.9 min on 4 vCPUs (Intel Xeon).", "Our DFT code, r²SCAN single point (20 atoms, 120 k-points): 41 s on 16 vCPUs (AMD EPYC).", "Together these used 36 vCPU-minutes."]}}